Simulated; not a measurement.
{"formula": "Cs3Sb2Cl9", "space_group": "P-3m1", "property": "electronic permittivity and Born charges", "method": {"name": "HSE06 perturbation theory, with the ions held, on the structure from r²SCAN+rVV10", "program": "dft", "known_error": "In our tests of HSE06 on 19 crystals without moments, the electronic permittivity was typically 2% from the measured one, and at worst 35% too low."}, "notes": ["The indices and the reflectance, at normal incidence, hold well below the gap and above the vibrations, and the polarisability is by Clausius and Mossotti's relation. A single permittivity is a mean over directions, and the single index and the reflectance follow from the mean electronic permittivity. The principal indices are listed lowest first, and the birefringence is their spread.", "Tensors have x along a and y in the plane of a and b, and a Born tensor is that of the atom at its site's listed position, with a row for each direction of the field. An element's sites are numbered in the structure's order.", "The structure's stability wasn't tested in HSE06.", "The values leave out spin–orbit coupling.", "The remaining notes are on the crystal's structure and ground state.", "The gap of a halide in r²SCAN+rVV10 is typically 25 to 35% too narrow, by our tests.", "With spin–orbit coupling a gap in r²SCAN+rVV10 is usually too narrow, so it needn't be nearer the real one than the gap without."], "structure": {"cell": {"a": 7.497, "c": 9.232}, "sites": [["Cs", "1a", 0, 0, 0], ["Cs", "2d", "1/3", "2/3", 0.3311], ["Sb", "2d", "1/3", "2/3", 0.8094], ["Cl", "3e", 0.5, 0, 0], ["Cl", "6i", 0.1714, 0.8286, 0.6611]], "relaxed_in": "r²SCAN+rVV10", "starting_structure": "a measured one from the Crystallography Open Database"}, "values": {"electronic_permittivity": 3.49, "refractive_index": 1.87, "principal_refractive_indices": [1.861, 1.871, 1.871], "birefringence": 0.01, "reflectance_below_the_gap": 0.092, "electronic_polarisability_Å3_per_formula_unit": 48.6, "electronic_permittivity_tensor": [[3.5, 0, 0], [0, 3.5, 0], [0, 0, 3.46]], "born_charges_e": [{"site": "Cs1", "mean": 1.29, "tensor": [[1.47, 0, 0], [0, 1.47, 0], [0, 0, 0.93]]}, {"site": "Cs2", "mean": 1.33, "tensor": [[1.23, 0, 0], [0, 1.23, 0], [0, 0, 1.52]]}, {"site": "Sb", "mean": 4.45, "tensor": [[4.41, 0, 0], [0, 4.41, 0], [0, 0, 4.54]]}, {"site": "Cl1", "mean": -1.65, "tensor": [[-0.65, 0, 0], [0, -2.64, -1.78], [0, -1.14, -1.65]]}, {"site": "Cl2", "mean": -1.32, "tensor": [[-1.65, 0.6, -0.81], [0.6, -0.96, 0.47], [-0.9, 0.52, -1.35]]}]}, "ground_state": {"method": "r²SCAN+rVV10", "program": "dft", "energy_above_hull_meV_per_atom": 0, "magnetic_order": "none"}, "notes_on_the_results": {"notes": ["The remaining notes are on the crystal's structure and ground state.", "The crystal's relaxation began in space group P321 with 14 atoms in the primitive cell, and ended within 0.03 Å of the higher symmetry of space group P-3m1."]}, "run_times": {"this_property": ["HSE06 single point (14 atoms, 18 k-points): 30 s on 16 vCPUs (Intel Xeon).", "HSE06 DFPT permittivity and Born charges with their ground state (14 atoms, 18 k-points, further k-points of its own for the field's response): 78 s on 32 vCPUs (Intel Xeon).", "Together these used 50 vCPU-minutes."]}}